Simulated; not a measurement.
{"formula": "MgH4C4O6", "space_group": "I222", "property": "infrared spectrum", "method": {"name": "r²SCAN, from the harmonic vibrations at Γ and the Born charges", "program": "dft", "known_error": "In our tests of r²SCAN on 200 measured infrared and Raman lines of 41 crystals, half of the frequencies were within 1.6% and nine in ten within 7%, soft ones worst, but no intensity was compared with a measurement."}, "notes": ["By symmetry, the optical modes are 22A, seen in Raman spectra alone; and 21B1 + 22B2 + 22B3, seen in both Raman and infrared spectra.", "Only a few kinds of bond are examined in naming a mode's motion, so it may also stretch others.", "The lines are at their harmonic, transverse frequencies. Stability away from Γ wasn't calculated. Intensities are areas, averaged over directions and for a mole of the formula as it's written. A relative one has the largest as 100, and is null where symmetry forbids the line. Brackets give the direction of the field that is absorbed. Only the main shares of the kinetic energy are given.", "Harmonic stretches of bonds to H lie several per cent above the real ones.", "The remaining notes are on the crystal's structure and ground state.", "Another structure of this formula may hold other molecules, as an isomer does, and then isn't a form of the same compound.", "The gap in r²SCAN is typically 20 to 30% too narrow, by our tests."], "caution": "Some of these results are doubtful; see the notes after them.", "values": {"infrared_active_lines": 65, "strongest_line_cm-1": 3529, "its_intensity_km_per_mol": 1927, "total_intensity_km_per_mol": 7145, "highest_polar_longitudinal_frequency_cm-1": 3570, "lines": [{"frequency_cm-1": 92, "symmetry": "A", "relative_intensity": null, "raman_active": true, "kinetic_energy": "O 67%, C 20%"}, {"frequency_cm-1": 112, "symmetry": "B2 (∥ b)", "relative_intensity": 0, "raman_active": true, "kinetic_energy": "O 81%", "motion": "bends C₄H₄O₆ groups"}, {"frequency_cm-1": 122, "symmetry": "B3 (∥ a)", "relative_intensity": 0, "raman_active": true, "kinetic_energy": "O 74%, C 16%", "motion": "turns C₄H₄O₆ groups"}, {"frequency_cm-1": 122, "symmetry": "A", "relative_intensity": null, "raman_active": true, "kinetic_energy": "O 70%"}, {"frequency_cm-1": 129, "symmetry": "B1 (∥ c)", "relative_intensity": 0, "raman_active": true, "kinetic_energy": "O 63%, C 32%", "motion": "shifts C₄H₄O₆ groups"}, {"frequency_cm-1": 146, "symmetry": "B3 (∥ a)", "relative_intensity": 2, "raman_active": true, "kinetic_energy": "O 81%", "motion": "turns C₄H₄O₆ groups"}, {"frequency_cm-1": 155, "symmetry": "B2 (∥ b)", "relative_intensity": 0, "raman_active": true, "kinetic_energy": "O 71%, C 17%", "motion": "turns C₄H₄O₆ groups"}, {"frequency_cm-1": 170, "symmetry": "B1 (∥ c)", "relative_intensity": 0, "raman_active": true, "kinetic_energy": "O 86%", "motion": "turns C₄H₄O₆ groups"}, {"frequency_cm-1": 174, "symmetry": "B3 (∥ a)", "relative_intensity": 0, "raman_active": true, "kinetic_energy": "O 53%, C 33%", "motion": "shifts C₄H₄O₆ groups"}, {"frequency_cm-1": 190, "symmetry": "B3 (∥ a)", "relative_intensity": 0, "raman_active": true, "kinetic_energy": "O 80%", "motion": "bends C₄H₄O₆ groups"}, {"frequency_cm-1": 200, "symmetry": "A", "relative_intensity": null, "raman_active": true, "kinetic_energy": "O 83%", "motion": "bends C₄H₄O₆ groups"}, {"frequency_cm-1": 202, "symmetry": "B1 (∥ c)", "relative_intensity": 0, "raman_active": true, "kinetic_energy": "O 86%"}, {"frequency_cm-1": 203, "symmetry": "B2 (∥ b)", "relative_intensity": 2, "raman_active": true, "kinetic_energy": "O 87%", "motion": "bends C₄H₄O₆ groups"}, {"frequency_cm-1": 223, "symmetry": "A", "relative_intensity": null, "raman_active": true, "kinetic_energy": "O 87%"}, {"frequency_cm-1": 228, "symmetry": "B1 (∥ c)", "relative_intensity": 0, "raman_active": true, "kinetic_energy": "O 74%, C 21%", "motion": "bends C₄H₄O₆ groups"}, {"frequency_cm-1": 229, "symmetry": "B3 (∥ a)", "relative_intensity": 0, "raman_active": true, "kinetic_energy": "O 74%", "motion": "bends C₄H₄O₆ groups"}, {"frequency_cm-1": 260, "symmetry": "B1 (∥ c)", "relative_intensity": 0, "raman_active": true, "kinetic_energy": "O 74%, C 17%", "motion": "bends C₄H₄O₆ groups"}, {"frequency_cm-1": 264, "symmetry": "B2 (∥ b)", "relative_intensity": 0, "raman_active": true, "kinetic_energy": "O 83%", "motion": "bends C₄H₄O₆ groups"}, {"frequency_cm-1": 280, "symmetry": "A", "relative_intensity": null, "raman_active": true, "kinetic_energy": "O 67%, C 18%", "motion": "bends C₄H₄O₆ groups"}, {"frequency_cm-1": 305, "symmetry": "B2 (∥ b)", "relative_intensity": 0, "raman_active": true, "kinetic_energy": "O 67%, Mg 18%", "motion": "bends C₄H₄O₆ groups"}, {"frequency_cm-1": 312, "symmetry": "A", "relative_intensity": null, "raman_active": true, "kinetic_energy": "O 88%", "motion": "bends C₄H₄O₆ groups"}, {"frequency_cm-1": 325, "symmetry": "B1 (∥ c)", "relative_intensity": 4, "raman_active": true, "kinetic_energy": "Mg 54%, O 31%"}, {"frequency_cm-1": 337, "symmetry": "B3 (∥ a)", "relative_intensity": 7, "raman_active": true, "kinetic_energy": "Mg 62%, O 30%", "motion": "stretches Mg–O"}, {"frequency_cm-1": 349, "symmetry": "B2 (∥ b)", "relative_intensity": 0, "raman_active": true, "kinetic_energy": "Mg 56%, O 36%", "motion": "stretches Mg–O"}, {"frequency_cm-1": 365, "symmetry": "A", "relative_intensity": null, "raman_active": true, "kinetic_energy": "Mg 49%, O 38%", "motion": "stretches Mg–O"}, {"frequency_cm-1": 368, "symmetry": "B2 (∥ b)", "relative_intensity": 11, "raman_active": true, "kinetic_energy": "Mg 47%, O 42%"}, {"frequency_cm-1": 372, "symmetry": "B3 (∥ a)", "relative_intensity": 0, "raman_active": true, "kinetic_energy": "Mg 61%, O 32%"}, {"frequency_cm-1": 393, "symmetry": "B1 (∥ c)", "relative_intensity": 14, "raman_active": true, "kinetic_energy": "O 70%, Mg 22%", "motion": "bends C₄H₄O₆ groups"}, {"frequency_cm-1": 402, "symmetry": "B3 (∥ a)", "relative_intensity": 0, "raman_active": true, "kinetic_energy": "O 68%, Mg 22%", "motion": "bends C₄H₄O₆ groups"}, {"frequency_cm-1": 416, "symmetry": "B2 (∥ b)", "relative_intensity": 6, "raman_active": true, "kinetic_energy": "O 59%, Mg 28%", "motion": "bends C₄H₄O₆ groups"}, {"frequency_cm-1": 419, "symmetry": "A", "relative_intensity": null, "raman_active": true, "kinetic_energy": "O 85%", "motion": "bends C₄H₄O₆ groups"}, {"frequency_cm-1": 482, "symmetry": "B3 (∥ a)", "relative_intensity": 4, "raman_active": true, "kinetic_energy": "O 60%, C 32%", "motion": "bends C₄H₄O₆ groups"}, {"frequency_cm-1": 495, "symmetry": "B1 (∥ c)", "relative_intensity": 0, "raman_active": true, "kinetic_energy": "O 64%, C 31%", "motion": "bends C₄H₄O₆ groups"}, {"frequency_cm-1": 545, "symmetry": "B2 (∥ b)", "relative_intensity": 2, "raman_active": true, "kinetic_energy": "O 72%, C 16%", "motion": "bends C₄H₄O₆ groups"}, {"frequency_cm-1": 551, "symmetry": "A", "relative_intensity": null, "raman_active": true, "kinetic_energy": "O 74%, C 18%", "motion": "bends C₄H₄O₆ groups"}, {"frequency_cm-1": 596, "symmetry": "B3 (∥ a)", "relative_intensity": 0, "raman_active": true, "kinetic_energy": "H 61%, O 22%", "motion": "bends C₄H₄O₆ groups"}, {"frequency_cm-1": 614, "symmetry": "B1 (∥ c)", "relative_intensity": 10, "raman_active": true, "kinetic_energy": "H 81%, O 15%", "motion": "bends C₄H₄O₆ groups"}, {"frequency_cm-1": 633, "symmetry": "B1 (∥ c)", "relative_intensity": 6, "raman_active": true, "kinetic_energy": "O 56%, C 42%", "motion": "bends C₄H₄O₆ groups"}, {"frequency_cm-1": 636, "symmetry": "A", "relative_intensity": null, "raman_active": true, "kinetic_energy": "H 42%, C 37%, O 21%", "motion": "bends C₄H₄O₆ groups"}, {"frequency_cm-1": 646, "symmetry": "B2 (∥ b)", "relative_intensity": 0, "raman_active": true, "kinetic_energy": "H 43%, C 32%, O 25%", "motion": "bends C₄H₄O₆ groups"}, {"frequency_cm-1": 660, "symmetry": "B3 (∥ a)", "relative_intensity": 3, "raman_active": true, "kinetic_energy": "O 44%, C 33%, H 21%", "motion": "bends C₄H₄O₆ groups"}, {"frequency_cm-1": 729, "symmetry": "B2 (∥ b)", "relative_intensity": 0, "raman_active": true, "kinetic_energy": "H 46%, C 38%, O 15%", "motion": "bends C₄H₄O₆ groups"}, {"frequency_cm-1": 739, "symmetry": "A", "relative_intensity": null, "raman_active": true, "kinetic_energy": "H 53%, C 29%, O 17%", "motion": "bends C₄H₄O₆ groups"}, {"frequency_cm-1": 759, "symmetry": "B3 (∥ a)", "relative_intensity": 7, "raman_active": true, "kinetic_energy": "O 50%, C 40%", "motion": "bends C₄H₄O₆ groups"}, {"frequency_cm-1": 759, "symmetry": "B1 (∥ c)", "relative_intensity": 0, "raman_active": true, "kinetic_energy": "O 48%, C 41%", "motion": "bends C₄H₄O₆ groups"}, {"frequency_cm-1": 816, "symmetry": "B2 (∥ b)", "relative_intensity": 0, "raman_active": true, "kinetic_energy": "O 56%, C 38%", "motion": "bends C₄H₄O₆ groups"}, {"frequency_cm-1": 823, "symmetry": "A", "relative_intensity": null, "raman_active": true, "kinetic_energy": "O 53%, C 43%", "motion": "bends C₄H₄O₆ groups"}, {"frequency_cm-1": 828, "symmetry": "B3 (∥ a)", "relative_intensity": 0, "raman_active": true, "kinetic_energy": "C 72%, O 17%", "motion": "bends C₄H₄O₆ groups"}, {"frequency_cm-1": 836, "symmetry": "B1 (∥ c)", "relative_intensity": 0, "raman_active": true, "kinetic_energy": "C 72%, O 18%", "motion": "bends C₄H₄O₆ groups"}, {"frequency_cm-1": 889, "symmetry": "B2 (∥ b)", "relative_intensity": 0, "raman_active": true, "kinetic_energy": "C 62%, H 19%, O 19%"}, {"frequency_cm-1": 891, "symmetry": "A", "relative_intensity": null, "raman_active": true, "kinetic_energy": "C 62%, H 19%, O 19%"}, {"frequency_cm-1": 939, "symmetry": "B3 (∥ a)", "relative_intensity": 1, "raman_active": true, "kinetic_energy": "O 46%, C 44%", "motion": "stretches C–C"}, {"frequency_cm-1": 944, "symmetry": "B1 (∥ c)", "relative_intensity": 0, "raman_active": true, "kinetic_energy": "O 48%, C 43%", "motion": "stretches C–C"}, {"frequency_cm-1": 1018, "symmetry": "A", "relative_intensity": null, "raman_active": true, "kinetic_energy": "C 49%, H 26%, O 26%"}, {"frequency_cm-1": 1019, "symmetry": "B2 (∥ b)", "relative_intensity": 0, "raman_active": true, "kinetic_energy": "C 47%, O 27%, H 26%"}, {"frequency_cm-1": 1042, "symmetry": "B1 (∥ c)", "relative_intensity": 1, "raman_active": true, "kinetic_energy": "C 58%, O 28%", "motion": "stretches C–O"}, {"frequency_cm-1": 1044, "symmetry": "B3 (∥ a)", "relative_intensity": 4, "raman_active": true, "kinetic_energy": "C 57%, O 30%", "motion": "stretches C–O"}, {"frequency_cm-1": 1075, "symmetry": "B2 (∥ b)", "relative_intensity": 9, "raman_active": true, "kinetic_energy": "C 69%, O 24%", "motion": "stretches C–O"}, {"frequency_cm-1": 1083, "symmetry": "A", "relative_intensity": null, "raman_active": true, "kinetic_energy": "C 70%, O 24%", "motion": "stretches C–O"}, {"frequency_cm-1": 1248, "symmetry": "B3 (∥ a)", "relative_intensity": 0, "raman_active": true, "kinetic_energy": "H 82%, C 16%", "motion": "bends C₄H₄O₆ groups"}, {"frequency_cm-1": 1250, "symmetry": "B1 (∥ c)", "relative_intensity": 2, "raman_active": true, "kinetic_energy": "H 81%, C 18%", "motion": "bends C₄H₄O₆ groups"}, {"frequency_cm-1": 1254, "symmetry": "B2 (∥ b)", "relative_intensity": 1, "raman_active": true, "kinetic_energy": "H 93%", "motion": "bends C₄H₄O₆ groups"}, {"frequency_cm-1": 1267, "symmetry": "A", "relative_intensity": null, "raman_active": true, "kinetic_energy": "H 93%", "motion": "bends C₄H₄O₆ groups"}, {"frequency_cm-1": 1290, "symmetry": "B3 (∥ a)", "relative_intensity": 4, "raman_active": true, "kinetic_energy": "H 86%", "motion": "bends C₄H₄O₆ groups"}, {"frequency_cm-1": 1299, "symmetry": "B1 (∥ c)", "relative_intensity": 0, "raman_active": true, "kinetic_energy": "H 84%", "motion": "bends C₄H₄O₆ groups"}, {"frequency_cm-1": 1306, "symmetry": "A", "relative_intensity": null, "raman_active": true, "kinetic_energy": "H 64%, C 32%", "motion": "bends C₄H₄O₆ groups"}, {"frequency_cm-1": 1307, "symmetry": "B2 (∥ b)", "relative_intensity": 1, "raman_active": true, "kinetic_energy": "H 63%, C 34%", "motion": "bends C₄H₄O₆ groups"}, {"frequency_cm-1": 1389, "symmetry": "B2 (∥ b)", "relative_intensity": 1, "raman_active": true, "kinetic_energy": "H 66%, C 20%", "motion": "bends C₄H₄O₆ groups"}, {"frequency_cm-1": 1391, "symmetry": "B3 (∥ a)", "relative_intensity": 13, "raman_active": true, "kinetic_energy": "H 42%, C 34%, O 24%"}, {"frequency_cm-1": 1394, "symmetry": "B1 (∥ c)", "relative_intensity": 12, "raman_active": true, "kinetic_energy": "H 40%, C 33%, O 27%"}, {"frequency_cm-1": 1398, "symmetry": "A", "relative_intensity": null, "raman_active": true, "kinetic_energy": "H 64%, C 19%, O 16%", "motion": "bends C₄H₄O₆ groups"}, {"frequency_cm-1": 1429, "symmetry": "B1 (∥ c)", "relative_intensity": 11, "raman_active": true, "kinetic_energy": "C 44%, H 39%, O 17%"}, {"frequency_cm-1": 1430, "symmetry": "B3 (∥ a)", "relative_intensity": 12, "raman_active": true, "kinetic_energy": "C 46%, H 36%, O 18%"}, {"frequency_cm-1": 1454, "symmetry": "A", "relative_intensity": null, "raman_active": true, "kinetic_energy": "C 63%, O 26%", "motion": "stretches C–O"}, {"frequency_cm-1": 1460, "symmetry": "B2 (∥ b)", "relative_intensity": 6, "raman_active": true, "kinetic_energy": "C 64%, O 28%", "motion": "stretches C–O"}, {"frequency_cm-1": 1615, "symmetry": "B3 (∥ a)", "relative_intensity": 2, "raman_active": true, "kinetic_energy": "C 70%, O 29%", "motion": "stretches C–O antisymmetrically"}, {"frequency_cm-1": 1630, "symmetry": "B2 (∥ b)", "relative_intensity": 90, "raman_active": true, "kinetic_energy": "C 70%, O 28%", "motion": "stretches C–O antisymmetrically"}, {"frequency_cm-1": 1633, "symmetry": "A", "relative_intensity": null, "raman_active": true, "kinetic_energy": "C 69%, O 29%", "motion": "stretches C–O antisymmetrically"}, {"frequency_cm-1": 1700, "symmetry": "B1 (∥ c)", "relative_intensity": 0, "raman_active": true, "kinetic_energy": "C 67%, O 30%", "motion": "stretches C–O antisymmetrically"}, {"frequency_cm-1": 3090, "symmetry": "B1 (∥ c)", "relative_intensity": 0, "raman_active": true, "kinetic_energy": "H 92%", "motion": "stretches C–H"}, {"frequency_cm-1": 3091, "symmetry": "B3 (∥ a)", "relative_intensity": 0, "raman_active": true, "kinetic_energy": "H 92%", "motion": "stretches C–H"}, {"frequency_cm-1": 3093, "symmetry": "A", "relative_intensity": null, "raman_active": true, "kinetic_energy": "H 92%", "motion": "stretches C–H"}, {"frequency_cm-1": 3095, "symmetry": "B2 (∥ b)", "relative_intensity": 1, "raman_active": true, "kinetic_energy": "H 92%", "motion": "stretches C–H"}, {"frequency_cm-1": 3525, "symmetry": "B1 (∥ c)", "relative_intensity": 9, "raman_active": true, "kinetic_energy": "H 94%", "motion": "stretches O–H"}, {"frequency_cm-1": 3526, "symmetry": "A", "relative_intensity": null, "raman_active": true, "kinetic_energy": "H 94%", "motion": "stretches O–H"}, {"frequency_cm-1": 3526, "symmetry": "B2 (∥ b)", "relative_intensity": 0, "raman_active": true, "kinetic_energy": "H 94%", "motion": "stretches O–H"}, {"frequency_cm-1": 3529, "symmetry": "B3 (∥ a)", "relative_intensity": 100, "raman_active": true, "kinetic_energy": "H 94%", "motion": "stretches O–H"}]}, "structure": {"cell": {"a": 5.014, "b": 9.224, "c": 11.443}, "sites": [["Mg", "4i", 0, 0, 0.2143], ["H", "8k", 0.1712, 0.3632, 0.0775], ["H", "8k", 0.13, 0.3402, 0.6188], ["C", "8k", 0.0478, 0.2673, 0.0639], ["C", "8k", 0.195, 0.2774, 0.8571], ["O", "8k", 0.192, 0.1372, 0.0895], ["O", "8k", 0.1977, 0.1014, 0.3466], ["O", "8k", 0.2194, 0.3392, 0.3117]], "relaxed_in": "r²SCAN", "starting_structure": "a measured one from the Crystallography Open Database"}, "ground_state": {"method": "r²SCAN", "program": "dft", "energy_above_hull_meV_per_atom": 146, "magnetic_order": "none"}, "notes_on_the_results": {"notes": ["The second strongest line, at 1630 cm⁻¹, is 90% as strong as the strongest, so a small error could make them change places.", "The Born charges, as means over directions and each element's atoms, are 2.23 for Mg, 0.33 for H, 0.98 for C and −1.24 for O. A line's dipole needn't follow from the mean Born charges, since their principal values run from 1.86 to 2.74 for Mg, from 0.02 to 1.03 for H, from −0.19 to 2.50 for C and from −2.31 to −0.62 for O.", "The remaining notes are on the crystal's structure and ground state.", "Its volume ends 7% smaller than in the measured structure from which it began, which is beyond the usual error.", "Another structure of this formula, a measured one (COD 4504376) in space group C2/c, lies 9 meV per atom below the crystal."]}, "run_times": {"this_property": ["r²SCAN DFPT Γ-point phonons, permittivity and Born charges with their ground state (30 atoms, 45 k-points, further k-points of its own for the field's response): 72 s on 16 vCPUs (Intel Xeon)."]}}